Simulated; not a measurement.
{"formula": "SrNbO2N", "space_group": "P4_2/mcm", "property": "band gap", "method": {"name": "HSE06, without phonons or spin–orbit coupling, but for the values that name the coupling", "program": "dft", "known_error": "In our tests on 150 semiconductors to which it gave 1 to 4 eV, HSE06 missed the measured gap by 0.3 eV on average, and was up to about 1 eV too narrow in ionic ones."}, "caution": "The crystal's structure or ground state is in some doubt; see the notes after the results.", "structure": {"cell": {"a": 5.707, "c": 8.077}, "sites": [["Sr", "2b", 0, 0, 0.25], ["Sr", "2d", 0.5, 0.5, 0.25], ["Nb", "4f", 0, 0.5, 0], ["O", "4e", 0, 0.5, 0.25], ["O", "4i", 0.2211, 0.2211, 0], ["N", "4j", 0.2755, 0.2755, 0.5]], "relaxed_in": "r²SCAN", "starting_structure": "a calculated one from the Open Quantum Materials Database"}, "values": {"band_gap_eV": 1.35, "gap_type": "direct", "valence_top_at": "Γ", "conduction_bottom_at": "Γ", "least_direct_gap_eV": 1.35, "band_gap_with_spin_orbit_eV": 1.31}, "measured": ["Measured on SrNbO2N (phase not stated): band gap 1.8 eV.", "Measured on SrNbO2N (perovskite, I4/mcm): band gap 1.8 eV (powder, UV-vis diffuse reflectance spectroscopy).", "Measured on SrNbO2N (alloy, I4/mcm): band gap 1.9 eV (optical absorption edge)."], "ground_state": {"method": "r²SCAN", "program": "dft", "energy_above_hull_meV_per_atom": 71, "band_gap_eV": 0.57, "magnetic_order": "none"}, "notes_on_the_results": {"notes": ["The gap with spin–orbit coupling is HSE06's, less the 0.04 eV that the coupling takes from the gap in r²SCAN on this structure.", "The remaining notes are on the crystal's structure and ground state.", "The crystal lies 71 meV per atom above another structure of this formula, one from OQMD in space group Ima2."]}, "run_times": {"this_property": ["HSE06 single point with band energies (20 atoms, 64 k-points, bands at 4 k-points): 32 s on 16 vCPUs (Intel Xeon).", "r²SCAN+SOC single point with band energies (20 atoms, 64 k-points, with a search for the band edges over many further k-points): 16 s on 16 vCPUs (Intel Xeon).", "Together these used 13 vCPU-minutes.", "Of these, the runs added for a study of the band edges with spin–orbit coupling (methods run: r²SCAN+SOC) used 4.3 vCPU-minutes.", "A calculation may also rest on runs that weren't added for it."]}}